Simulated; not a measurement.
{"formula": "BaLa2TiN4", "space_group": "Cmcm", "property": "spin–orbit splittings at the band edges", "method": {"name": "r²SCAN with spin–orbit coupling", "program": "dft", "known_error": "In our tests on 11 semiconductors with no atom heavier than tellurium, r²SCAN's split-off energies were typically 5% under the measured ones (in Carrier and Wei, arXiv:cond-mat/0403409), while its gaps are usually too narrow, and its spin splittings have had only one test against measurement (Sakano et al., arXiv:1205.3005)."}, "notes": ["The bands, and so the gap, were made self-consistent with spin–orbit coupling, with no atom moved.", "The crystal has an inversion, which with time reversal keeps every level twofold, so no band's spins are split.", "Coordinates of k are in the reciprocal axes of the conventional cell.", "The remaining notes are on the crystal's structure and ground state.", "The gap in r²SCAN is typically 20 to 30% too narrow, by our tests."], "values": {"r²SCAN_gap_without_the_coupling_eV": 1.38, "r²SCAN_gap_with_the_coupling_eV": 1.31, "valence_top_at": "zone-boundary point k = (0.5, 0.5, 0)", "conduction_bottom_at": "zone-boundary point k = (0, 1, 0)", "valence_spin_splitting_meV": 0, "valence_spin_splitting_coefficient_α_eV_Å": 0, "conduction_spin_splitting_meV": 0, "conduction_spin_splitting_coefficient_α_eV_Å": 0}, "structure": {"cell": {"a": 3.668, "b": 12.77, "c": 12.498}, "sites": [["Ba", "4c", 0, 0.1021, 0.25], ["La", "8f", 0, 0.3705, 0.0391], ["Ti", "4c", 0, 0.8266, 0.25], ["N", "4a", 0, 0, 0], ["N", "4c", 0, 0.3981, 0.25], ["N", "8f", 0, 0.2582, 0.6278]], "relaxed_in": "r²SCAN", "starting_structure": "a calculated one from the Alexandria database"}, "ground_state": {"method": "r²SCAN", "program": "dft", "energy_above_hull_meV_per_atom": 35, "magnetic_order": "none"}, "notes_on_the_results": {"notes": ["Without the coupling, the valence edge at the zone-boundary point k = (0.5, 0.5, 0) has three levels within 93 meV. With it, the second pair of levels there lies 67 meV lower than the first, and the third 231 meV lower. The closest fit to one threefold level has a split-off energy of 186 meV. That doesn't count as a value, since without the coupling another level lies only 70 meV beyond them, and may be among those pairs.", "Without the coupling, the conduction edge isn't a threefold level that lies clear of the other bands, so it gets no split-off energy."]}, "run_times": {"this_property": ["r²SCAN+SOC single point with band energies (16 atoms, 40 k-points, with a search for the band edges over many further k-points): 25 s on 16 vCPUs (AMD EPYC)."]}}